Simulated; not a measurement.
{"material": "amorphous Ge₁₉In₁₁Se₇₀", "nominal_atomic_percent": {"Ge": 19.0, "In": 11.0, "Se": 70.0}, "how_its_cells_were_made": "A learned potential (a NEP) cooled 6 melts of about 100 atoms (starting temperature 1200 K) at 0.7 K/ps, under 0.3 GPa, and another, PET-MAD, annealed them. VASP, in r²SCAN+rVV10 without spin, then relaxed each glass's atoms and volume at 0 K. The melts were cooled under a load, which was chosen to bring six trial glasses near their measured densities. So fast a quench leaves more disorder than a real glass has, and the composition may really crystallise or unmix.", "cell": "Number 1 of 6. One cell's values scatter about the glass's.", "atoms_in_the_cell": {"Ge": 19, "In": 10, "Se": 69}, "structure": {"method": "A learned potential's quench, last relaxed in r²SCAN+rVV10 by our DFT code.", "cubic_cell_side_angstrom": 14.335, "positions_angstrom": {"Ge": [[2.63, 7.64, 4.82], [5.64, 5.64, 4.01], [8.9, 2.9, 8.53], [4.52, 13.72, 11.71], [5.77, 11.28, 6.51], [3.11, 7.43, 13.85], [7.01, 11.43, 13.41], [8.66, 11.56, 7.09], [9.35, 6.74, 13.96], [9.68, 13.38, 0.35], [6.38, 5.69, 9.87], [10.97, 6.39, 2.15], [4.53, 2.74, 3.11], [13.52, 2.36, 4.76], [6.38, 2.27, 11.08], [3.38, 4.72, 0.85], [11.15, 1.27, 2.52], [7.57, 4.99, 6.7], [6.23, 7.96, 12.56]], "In": [[2.97, 12.59, 8.49], [0.67, 3.65, 10.47], [13.32, 7.83, 3.98], [0.88, 9.67, 6.68], [12.53, 2.26, 8.33], [3.78, 13.85, 4.69], [1.84, 1.91, 7.4], [10.55, 0.07, 5.88], [12.08, 9.48, 1.04], [0.54, 5.86, 6.88]], "Se": [[8.88, 12.08, 2.17], [5.03, 8.61, 0.17], [7.12, 2.64, 7.03], [11.76, 2.63, 12.32], [12.37, 10.75, 8.72], [0.7, 12.08, 7.37], [4.84, 10.85, 8.62], [10.3, 0.91, 8.42], [12.21, 13.42, 2.57], [3.71, 5.31, 12.88], [11.35, 9.76, 12.94], [3.96, 0.4, 7.18], [12.68, 3.95, 6.37], [9.51, 1.64, 4.19], [1.4, 8.77, 12.85], [2.9, 12.98, 1.24], [13.89, 9.84, 10.3], [2.11, 4.4, 8.39], [7.52, 9.69, 6.21], [13.71, 1.44, 12.79], [5.69, 4.5, 1.79], [1.12, 6.64, 10.8], [12.3, 4.01, 10.38], [4.81, 11.52, 12.56], [8.49, 13.15, 12.68], [7.96, 5.6, 4.43], [13.12, 0.18, 5.49], [8.63, 2.98, 10.87], [4.41, 3.99, 5.17], [5.83, 6.31, 7.49], [10.77, 11.85, 6.15], [11.03, 7.52, 12.37], [0.8, 9.88, 0.54], [1.29, 9.44, 4.03], [9.85, 1.42, 0.54], [6.19, 0.06, 10.18], [2.36, 13.48, 10.86], [9.39, 8.15, 1.54], [8.88, 11.42, 9.47], [0.97, 3.14, 12.96], [1.15, 12.16, 14.32], [11.25, 6.14, 4.4], [2.16, 6.61, 1.51], [7.32, 5.91, 13.08], [12.14, 10.15, 3.46], [6.31, 2.05, 13.45], [13.11, 7.0, 1.3], [11.99, 12.81, 0.26], [0.26, 1.11, 9.29], [9.65, 5.06, 7.89], [4.83, 7.84, 3.94], [1.76, 14.02, 3.05], [10.33, 9.62, 9.23], [10.12, 4.75, 0.69], [6.7, 11.66, 1.41], [4.3, 11.32, 4.7], [2.72, 7.86, 7.2], [12.88, 2.93, 2.56], [4.82, 3.67, 10.08], [2.56, 2.69, 1.72], [8.04, 9.48, 12.51], [5.69, 0.77, 3.33], [13.21, 7.9, 6.83], [4.88, 7.6, 10.68], [13.49, 7.51, 10.09], [4.2, 1.05, 13.4], [7.13, 13.29, 6.59], [1.52, 2.35, 4.9], [1.22, 5.77, 4.36]]}}, "density": {"method": "The volume that VASP's r²SCAN+rVV10 gave after the learned potential's quench.", "known_error": "It was about 4% under the measured density in 32 chalcogenide glasses and films.", "g_per_cm3": 4.5}, "thermal_conductivity": {"method": "Calculated by the harmonic theory of Allen and Feldman, in r²SCAN+rVV10 without spin, by our plane-wave PAW DFT code. That relaxed the cell's atoms again at its volume, to 0.003 eV/Å, and found its force constants by perturbation theory, at 300 eV and Γ. They were interpolated to 4×4×4 wavevectors. The long-ranged forces of the Born charges are left out in this cell, where the filled and empty levels at that k-point, which may be a defect's, lie within 0.5 eV, and the levels there are smeared by 0.05 eV. A mode's diffusivity sums its couplings to the others by the heat flux, and we gave that sum's delta function a Gaussian's standard deviation of 0.4 meV, which is four spacings of the lower half of the modes. The modes have Bose–Einstein statistics, and the structure is frozen at every temperature. Anharmonicity, the long free paths of sound waves, any electrons' heat and a film's interfaces are left out.", "known_error": "It usually reads low, and it failed its check on changes. For about 35 chalcogenide glasses and films at room temperature, it gave a median of about 0.75 of the measured value, and 0.6 to 1.15 for eight in ten. Most bulk selenides read about 0.7, as did Ge₂Sb₂Te₅, the best-measured film, while one laboratory's films and two Te-rich glasses mostly read high. It followed the changes among bulk Ge–Ga–Se glasses, but among like tellurides it did worse than assuming none. Other temperatures are unchecked, and many such glasses soften or crystallise below 600 K.", "at_300_k_w_per_m_k": 0.137, "along_x_y_and_z_at_300_k_w_per_m_k": [0.143, 0.127, 0.141], "by_temperature_w_per_m_k": {"100 K": 0.125, "150 K": 0.132, "200 K": 0.135, "250 K": 0.136, "300 K": 0.137, "400 K": 0.138, "500 K": 0.139, "600 K": 0.139}}, "run_times": ["r²SCAN+rVV10 relaxation, perturbation theory and Allen–Feldman sums in our DFT code (98 atoms): 902 s on 16 vCPUs (AMD EPYC)."]}